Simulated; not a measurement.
{"title": "HF breaking the Si–Si back bond of (*Ge)(*GeF)(*Si)SiF, on Si₀.₅Ge₀.₅(100)-(2×1), with one F on each dimer atom, at site 2", "sort": "cleavage of a back bond", "process": "chemical etching, by neutral molecules or atoms in a vacuum, with no ions, light or solvent", "equation": "(*Ge)(*GeF)(*Si)SiF + HF(g) → (*Ge)(*GeF)SiF₂ + *SiH", "notation": "A star marks an atom that is bound to the rest of the solid, a dot a dangling bond, and (g) one molecule or atom in the gas.", "surface": "Si₀.₅Ge₀.₅(100)-(2×1), with one F on each dimer atom. It was made from the H-ended face, with F in place of each H.", "molecules": ["HF, hydrogen fluoride"], "series": [{"series": "A molecule breaks one of a surface atom's bonds (the proton's relay: none; the surface: Si₀.₅Ge₀.₅(100)-(2×1), with one F on each dimer atom; the site: 2; the bond: to *Si (a back bond); the atom's end groups: F; the atom's bonds to the solid: 3)", "what_changes": "the etchant", "here": "HF"}, {"series": "A molecule breaks one of a surface atom's bonds (the etchant: HF; the proton's relay: none; the surface: Si₀.₅Ge₀.₅(100)-(2×1), with one F on each dimer atom; the site: 2; the atom's end groups: F; the atom's bonds to the solid: 3; the kind of bond: one to the solid)", "what_changes": "the bond", "here": "to *Si (a back bond)"}, {"series": "A molecule breaks one of a surface atom's bonds (the etchant: HF; the proton's relay: none; the atom's end groups: F; the atom's bonds to the solid: 3; the kind of bond: one to the solid)", "what_changes": "the surface and its site, and where an atom has unlike bonds the one that breaks", "here": "Si₀.₅Ge₀.₅(100)-(2×1), with one F on each dimer atom; site 2; (*Ge)(*GeF)(*Si)SiF; bond to *Si (a back bond)"}, {"series": "A molecule breaks one of a surface atom's bonds (the etchant: HF; the proton's relay: none; the surface: Si₀.₅Ge₀.₅(100)-(2×1), with one F on each dimer atom; the site: 2; the atom's end groups at first: F; the kind of bond: one to the solid; the earlier steps' gas: F₂)", "what_changes": "the number of earlier steps on that atom, and where an atom has unlike bonds the one that breaks", "here": "0, (*Ge)(*GeF)(*Si)SiF, bond to *Si (a back bond)"}, {"series": "A molecule breaks one of a surface atom's bonds (the etchant: HX; the proton's relay: none; the surface: Si₀.₅Ge₀.₅(100)-(2×1), with one X on each dimer atom; the site: atom 49, (*Ge)(*GeX)(*Si)SiX; the bond: to *Si (a back bond); the atom's end groups: X; the atom's bonds to the solid: 3)", "what_changes": "the halogen X", "here": "F"}], "method": {"slab": "The slab was cut from the bulk crystal, with 7 atomic layers and an H-capped back. The lowest 2 layers and their H are held. For this record DFT relaxed all but the 32 held atoms of the slab's 80 (Ge₂₈Si₂₈H₁₆F₈), in a periodic cell of 11.07 by 11.07 Å at 90° (1.22 nm²) that is 25 Å high. The cell's sides and the held atoms' places were set beforehand, with our DFT code, another plane-wave PAW code.", "dft": "Plane-wave PAW DFT in VASP 6.6.1, with a cutoff of 500 eV, a 2×2 mesh of k-points shifted from Γ by 0.5 and 0.5 of a step, Gaussian smearing of 0.01 eV and a dipole correction. Each gas is one molecule in a box, at the same cutoff. The PAW datasets are VASP's F_GW_new, Ge_GW, Ge_d, H_GW and Si, whose projectors are applied in real space on slabs. Of an element's two, the one with the d shell as valence is for its atoms in the bonds that the search named, those that leave, those bound to N, O or F before the step, and a gas's. Structures were converged on r²SCAN+rVV10's own forces, to 0.03 eV/Å unless a doubt says otherwise, by our optimiser, in which a learned potential only chooses the next point. Each energy is then a single point from a fresh start, with its total moment held at a whole number. Where a closed shell on a slab had orbitals that polarise easily, or a narrow gap, a start with opposed moments was tried too, and a triplet if that won, if the gap was narrow or, in r²SCAN+rVV10, if one atom had filled and empty levels close together. A molecule with a small gap was tried at other total moments. Other methods began from r²SCAN+rVV10's moments, and on a slab kept an open shell's total. The lowest state is given, and that search can miss a lower one. The values in HSE06-D3(BJ), rev-vdW-DF2 and RPBE are such single points on r²SCAN+rVV10's structures, and not those methods' own minima or saddles. RPBE has no dispersion term, so can put a state that dispersion binds, as it does a large adsorbed molecule, far too high. Short launches in RPBE start each run, seed its spins, and print the charges of r²SCAN+rVV10's orbitals, which they then hold still. Their energies and forces, of which VASP can warn, aren't used. HSE06's exact exchange is on VASP's coarser grid (PRECFOCK = Fast), which by an estimate puts about 1% of such cases off by 0.02 to 0.05 eV, or over 10% of a small value.", "search": "Paths were searched with the potential PET-MAD (PET-MAD-S 1.6, learned from r²SCAN without spin), with D3(BJ) added. From 1 choice of reacting atoms it relaxed 99 poses with the bonds half made, tried to climb from 5 of them to saddles, and drove the bonds from 10 other starts, and found 9 paths, repeats included. 3 of the lowest paths were then tried in DFT. The record gives one that runs downhill from the gas if there is one, and otherwise the lowest, preferring those without side reactions. Each saddle has a negative curvature in DFT, and was followed down on both sides. A lower path, or another reaction altogether, may exist. Any barrier between the gas and the path's start wasn't searched for in DFT. Beside those counts, a second search from 27 new starts, with another learned potential, offered DFT one further path. The lowest product was also sought by a second search, from new starts.", "clusters": "A value “on a cluster” is the slab's in HSE06-D3(BJ), plus the named method's less HSE06-D3(BJ)'s on H16F2Ge4Si5, which is cut from each structure around the reacting atoms, with H on its 15 cut bonds. A gas is its own cluster. Those runs are PySCF's, all-electron and scalar-relativistic (X2C), with density fitting and no counterpoise correction. The functionals are in x2c-TZVPPall with added diffuse functions, and the VV10 and rVV10 terms are evaluated on densities that were converged without them. Whatever the cluster leaves out, such as most of a molecule's binding by dispersion, stays the hybrid's. As a test of the cut, the change from r²SCAN+rVV10 to HSE06-D3(BJ) in the barrier differs by 0.02 eV between cluster and slab, or 1% of that value. In six steps of deposition, ωB97M-V's values on a cluster lay a mean 0.07 eV (6%) from its values on the whole slab in our DFT code, mostly binding more, and 0.19 eV (25%) for one adsorption.", "zero_point_terms": "They are harmonic, from the vibrations of 10 atoms at and around the reacting bonds, with all the others held. DFT's are from central differences of 0.03 Å, which soften the turning of an X–H, so that a free H₂'s or HF's reads up to about 200i cm⁻¹. "}, "known_errors": ["Where 17 saddles from the same search were set against experiments, mostly for small molecules on silicon and metals, r²SCAN+rVV10's energy from the gas was off by 0.38 eV on average (70% of their mean size), and too low in 16. Against seven measured activation energies of eliminations from silanes, halodisilanes and germanes in the gas, r²SCAN+rVV10 with zero-point terms was off by 0.18 eV on average (8%), and missed our mark on the changes between like reactions (0.28 eV off, or about 100% of their mean size). On those molecules ωB97M-V (7%) and CCSD(T) (5%) met our marks. The highest step of one atom's removal didn't predict the measured activation energies of eight whole etches of Si and SiO₂, and missed our mark. Three of those, all by halogens or their atoms, had a stage for which no path to a stable product was found, and the other five were off by 0.8 eV on average (about 80%). These checks, and any counts of repeated searches, are from calculations in our DFT code, another code. The quickest 26 of 28 steps that were searched afresh in both codes had the same sort of outcome, though in one a search found only a part of the path. Their r²SCAN+rVV10 barriers and other energies differed by a mean 0.018 eV (under 2%), and by at most 0.05 eV but for two reaction energies (0.13 and 0.28 eV), whose searches probably found different products. The other 2 weren't compared.", "In a random 44 steps with a whole barrier, a harder search from another seed moved that by a mean 0.04 eV (3%), and lowered no highest saddle by over 0.05 eV, but in two it found only a barrier 0.3 or 0.5 eV (5 or 48%) higher. Of eight with a partial or stray path, it lowered one by 1.05 eV (75% of those barriers' mean). Of 11 with no barrier, it gave a saddle in one. ", "Energies are electronic ones, extrapolated to no smearing, with no zero-point, thermal or entropy terms and no spin–orbit coupling. They hold for this slab and coverage, and the slab's size wasn't varied for this case."], "doubts": ["The alloy is one random arrangement, with each layer half Ge and every dimer Si–Ge, whereas Ge gathers at a real face."], "reacting_bonds": {"mechanism_searched": "The reacting Si atom gains F, and the Si atom from which it parts gains H.", "site_and_mechanism": "directly", "bonds_to_form": ["Si49–F81", "Si42–H82"], "bonds_to_break": ["F81–H82", "Si49–Si42"]}, "outcome": "One saddle was found on the path.", "values": [{"quantity": "barrier", "definition": "The energy of the saddle less that of the path's start.", "eV": {"r²SCAN+rVV10": 1.65, "HSE06-D3(BJ)": 1.75, "rev-vdW-DF2": 1.6, "RPBE": 1.61, "ωB97M-V on a cluster": 1.8}, "agreement": "The slab's 3 methods with dispersion span 0.15 eV, or 9% of r²SCAN+rVV10's value.", "zero_point_term_to_add_eV": {"r²SCAN+rVV10": -0.1}}, {"quantity": "saddle's energy from the gas", "definition": "The energy of the saddle less that of the reactants apart. It's negative where the saddle lies below the gas's level.", "eV": {"r²SCAN+rVV10": 1.06, "HSE06-D3(BJ)": 1.28, "rev-vdW-DF2": 1.08, "RPBE": 1.49, "ωB97M-V on a cluster": 1.3}, "agreement": "The slab's 3 methods with dispersion agree on the sign, and span 0.22 eV, or 21% of r²SCAN+rVV10's value. RPBE, without dispersion, has the same sign as r²SCAN+rVV10.", "zero_point_term_to_add_eV": {"r²SCAN+rVV10": -0.03}}, {"quantity": "reverse barrier", "definition": "The energy of the saddle less that of the path's end.", "eV": {"r²SCAN+rVV10": 1.99, "HSE06-D3(BJ)": 1.96, "rev-vdW-DF2": 1.86, "RPBE": 1.89, "ωB97M-V on a cluster": 2.21}, "agreement": "The slab's 3 methods with dispersion span 0.13 eV, or 7% of r²SCAN+rVV10's value.", "zero_point_term_to_add_eV": {"r²SCAN+rVV10": -0.06}}, {"quantity": "adsorption energy", "definition": "The energy of the path's start less that of the reactants apart. It's negative where the gas binds, before it reacts. Only places near the reacting sites were searched.", "eV": {"r²SCAN+rVV10": -0.6, "HSE06-D3(BJ)": -0.47, "rev-vdW-DF2": -0.52, "RPBE": -0.12, "ωB97M-V on a cluster": -0.5}, "agreement": "The slab's 3 methods with dispersion agree on the sign, and span 0.13 eV, or 22% of r²SCAN+rVV10's value. RPBE, without dispersion, has the same sign as r²SCAN+rVV10.", "zero_point_term_to_add_eV": {"r²SCAN+rVV10": 0.07}}, {"quantity": "reaction energy", "definition": "The energy of the path's end less that of the reactants apart. It's negative where the step releases energy. The product is the minimum in which this path ends, and may not be the lowest.", "eV": {"r²SCAN+rVV10": -0.93, "HSE06-D3(BJ)": -0.68, "rev-vdW-DF2": -0.78, "RPBE": -0.41, "ωB97M-V on a cluster": -0.91}, "agreement": "The slab's 3 methods with dispersion agree on the sign, and span 0.25 eV, or 27% of r²SCAN+rVV10's value. RPBE, without dispersion, has the same sign as r²SCAN+rVV10.", "zero_point_term_to_add_eV": {"r²SCAN+rVV10": 0.03}}], "rate_constants": {"about": "log₁₀ of rates in s⁻¹ over one saddle at one site, by harmonic transition-state theory. Each takes its method's energies, and r²SCAN+rVV10's quantum vibrations of the atoms that the zero-point terms cover, with those under 50 cm⁻¹ raised to that. The spread is that of the methods with dispersion. It isn't the whole error, since tunnelling, other paths, anharmonic motion and the other atoms' entropy are left out. None is given where a barrier is too low for the theory, or from a molecule that the method binds by under 3kT. They haven't been checked against measurements, and aren't rates of growth or etching.", "tables": [{"of": "From the gas over the saddle. It's for a free site and an ideal gas at 1 Torr, and holds while adsorbed molecules mostly desorb again. None is given where they would mostly fill the site.", "rates": [{"celsius": 25, "log10_per_second": {"r²SCAN+rVV10": -14.3, "HSE06-D3(BJ)": -18.1, "rev-vdW-DF2": -14.7, "RPBE": -21.6, "ωB97M-V on a cluster": -18.4}, "spread_in_decades": 4.1}, {"celsius": 250, "log10_per_second": {"r²SCAN+rVV10": -7.0, "HSE06-D3(BJ)": -9.1, "rev-vdW-DF2": -7.2, "RPBE": -11.1, "ωB97M-V on a cluster": -9.3}, "spread_in_decades": 2.3}, {"celsius": 600, "log10_per_second": {"r²SCAN+rVV10": -3.0, "HSE06-D3(BJ)": -4.3, "rev-vdW-DF2": -3.1, "RPBE": -5.5, "ωB97M-V on a cluster": -4.4}, "spread_in_decades": 1.4}]}, {"of": "From the path's start over the saddle. The molecule can desorb instead, so this doesn't rank gases by how readily they react.", "rates": [{"celsius": 25, "log10_per_second": {"r²SCAN+rVV10": -13.8, "HSE06-D3(BJ)": -15.4, "rev-vdW-DF2": -12.9, "RPBE": null, "ωB97M-V on a cluster": -16.2}, "spread_in_decades": 3.3}, {"celsius": 250, "log10_per_second": {"r²SCAN+rVV10": -2.5, "HSE06-D3(BJ)": -3.4, "rev-vdW-DF2": -1.9, "RPBE": null, "ωB97M-V on a cluster": -3.9}, "spread_in_decades": 2.0}, {"celsius": 600, "log10_per_second": {"r²SCAN+rVV10": 3.5, "HSE06-D3(BJ)": 3.0, "rev-vdW-DF2": 3.9, "RPBE": null, "ωB97M-V on a cluster": 2.7}, "spread_in_decades": 1.2}]}, {"of": "Backwards from the path's end over the saddle.", "rates": [{"celsius": 25, "log10_per_second": {"r²SCAN+rVV10": -20.0, "HSE06-D3(BJ)": -19.5, "rev-vdW-DF2": -17.9, "RPBE": -18.4, "ωB97M-V on a cluster": -23.6}, "spread_in_decades": 5.7}, {"celsius": 250, "log10_per_second": {"r²SCAN+rVV10": -5.8, "HSE06-D3(BJ)": -5.5, "rev-vdW-DF2": -4.6, "RPBE": -4.9, "ωB97M-V on a cluster": -7.9}, "spread_in_decades": 3.3}, {"celsius": 600, "log10_per_second": {"r²SCAN+rVV10": 1.8, "HSE06-D3(BJ)": 2.0, "rev-vdW-DF2": 2.5, "RPBE": 2.4, "ωB97M-V on a cluster": 0.6}, "spread_in_decades": 1.9}]}]}, "notes": ["A separate search over sites and conformers found no product of this equation alone that lies more than 0.05 eV below this path's."], "states": {"about": "All of these are r²SCAN+rVV10's, unless a key names another method. An atom's number is its place in the cell, and a bonded neighbour is any atom within about 1.3 times the sum of the covalent radii, which at a saddle can be a mere contact. Energies count from the surface before the step, with any arriving gas far away. An imaginary wavenumber is from DFT's curvature along a direction that the optimiser's model gave, so its size is roughly a lower limit. Stiff vibrations are the harmonic ones above 1300 cm⁻¹, of the atoms around the reacting bonds alone. A slab's gap and edges are those of the whole thin slab at its k-points, surface states and underside included, so they aren't the material's own. Those points omit Γ, so they can overstate even the slab's gap, and serve only to compare states. Where a molecule has no bound empty level, its LUMO is a state of its box. The dipole is the whole cell's, and is positive where its positive end is on top. Bader's charges are left out where their basins were doubtful, and on a slab with covalent bonds between like atoms, where their signs can mislead. Hirshfeld's are on another scale, and are usually several times smaller. ", "in_order": [{"state": "the surface before the step", "is": "a minimum", "lengths_Å": {"Si49–Si42": 2.35}, "bonded_neighbours_Å": {"Si42": "Si49 2.35, Si37 2.36, Si34 2.37, Ge50 2.40", "Si49": "F73 1.59, Si42 2.35, Ge41 2.39, Ge52 2.47"}, "hirshfeld_charges_e": {"Si42": -0.01, "Si49": 0.22}, "gap_eV": {"r²SCAN+rVV10": 1.41, "HSE06-D3(BJ)": 1.82}, "band_edges_from_the_vacuum_eV": {"r²SCAN+rVV10": {"highest_filled": -7.05, "lowest_empty": -5.64}, "HSE06-D3(BJ)": {"highest_filled": -7.38, "lowest_empty": -5.55}}, "dipole_e_Å": -1.4}, {"state": "the arriving gas", "is": "a molecule of HF", "lengths_Å": {"F81–H82": 0.92}, "stiff_vibrations_per_cm": [4055], "bonded_neighbours_Å": {"F81": "H82 0.92", "H82": "F81 0.92"}, "hirshfeld_charges_e": {"F81": -0.22, "H82": 0.22}, "homo_lumo_gap_eV": {"r²SCAN+rVV10": 9.72, "HSE06-D3(BJ)": 10.73}}, {"state": "the path's start", "is": "a minimum", "energy_eV": -0.6, "lengths_Å": {"Si49–F81": 3.44, "Si42–H82": 3.13, "F81–H82": 0.95, "Si49–Si42": 2.35}, "stiff_vibrations_per_cm": [3504], "bonded_neighbours_Å": {"Si42": "Si49 2.35, Si37 2.36, Si34 2.37, Ge50 2.40", "Si49": "F73 1.59, Si42 2.35, Ge41 2.39, Ge52 2.47", "F81": "H82 0.95", "H82": "F81 0.95"}, "hirshfeld_charges_e": {"Si42": 0.0, "Si49": 0.21, "F81": -0.18, "H82": 0.15}, "gap_eV": {"r²SCAN+rVV10": 1.41, "HSE06-D3(BJ)": 1.82}, "dipole_e_Å": -1.29}, {"state": "the saddle", "is": "a saddle", "energy_eV": 1.06, "lengths_Å": {"Si49–F81": 1.85, "Si42–H82": 1.99, "F81–H82": 1.05, "Si49–Si42": 2.82}, "angles_deg": {"H82–F81–Si49": 88, "Si42–Si49–F81": 75, "F81–H82–Si42": 149, "Si49–Si42–H82": 48}, "imaginary_wavenumber_per_cm": 485, "stiff_vibrations_per_cm": [1983], "bonded_neighbours_Å": {"Si42": "Si37 2.36, Si34 2.38, Si49 2.82, Ge50 2.41", "Si49": "F73 1.62, F81 1.85, Ge41 2.40, Ge52 2.45, Si42 2.82", "F81": "H82 1.05, Si49 1.85", "H82": "F81 1.05"}, "hirshfeld_charges_e": {"Si42": -0.05, "Si49": 0.27, "F81": -0.04, "H82": 0.11}, "gap_eV": {"r²SCAN+rVV10": 1.39, "HSE06-D3(BJ)": 1.79}, "dipole_e_Å": -1.32}, {"state": "the path's end", "is": "a minimum", "energy_eV": -0.93, "lengths_Å": {"Si49–F81": 1.58, "Si42–H82": 1.48, "F81–H82": 2.31, "Si49–Si42": 3.66}, "stiff_vibrations_per_cm": [2191], "bonded_neighbours_Å": {"Si42": "H82 1.48, Si34 2.34, Si37 2.35, Ge50 2.40", "Si49": "F81 1.58, F73 1.60, Ge41 2.44, Ge52 2.44", "F81": "Si49 1.58", "H82": "Si42 1.48"}, "hirshfeld_charges_e": {"Si42": 0.06, "Si49": 0.37, "F81": -0.16, "H82": -0.08}, "gap_eV": {"r²SCAN+rVV10": 1.57, "HSE06-D3(BJ)": 1.98}, "dipole_e_Å": -1.39}]}, "structures": {"about": "Positions in Å of the reacting groups and the atoms that hold them, with the vacuum along +z. The minima and saddles are r²SCAN+rVV10's. The slab is periodic in its plane, so two bonded atoms may be printed a cell apart.", "the path's start": "Si34 5.53 8.31 12.63; Si37 8.28 5.54 12.38; Ge41 4.21 4.12 13.98; Si42 6.96 6.85 13.83; Si49 6.06 5.11 15.14; Ge50 8.81 7.76 15.04; Ge52 7.77 3.33 15.12; F73 5.74 5.52 16.65; F81 5.74 8.41 16.05; H82 6.56 8.39 16.53", "the saddle": "Si34 5.57 8.29 12.63; Si37 8.25 5.53 12.43; Ge41 4.17 4.10 13.98; Si42 6.90 6.80 13.90; Si49 5.93 4.69 15.50; Ge50 8.79 7.78 15.02; Ge52 7.89 3.26 15.14; F73 5.42 3.85 16.79; F81 5.90 6.18 16.60; H82 6.31 6.73 15.80", "the path's end": "Si34 5.54 8.37 12.55; Si37 8.27 5.54 12.36; Ge41 4.21 4.04 14.11; Si42 6.99 6.96 13.72; Si49 5.83 4.27 15.92; Ge50 8.78 7.78 15.09; Ge52 7.89 3.17 15.21; F73 5.34 3.17 16.97; F81 5.92 5.61 16.76; H82 6.09 6.08 14.50"}, "run_times": ["search for the step's paths with the learned potential PET-MAD and D3(BJ) (82 atoms): 2,659 s on 16 vCPUs (AMD EPYC).", "starts for a second search with the learned potential PET-MAD and D3(BJ) (82 atoms): 203 s on 8 vCPUs (AMD EPYC).", "searches for saddles and their ends with a learned potential, and not DFT (82 atoms): 145 s on one shared H100.", "single points on a second search's paths with the learned potential PET-MAD and D3(BJ) (82 atoms): 26 s on 4 vCPUs (AMD EPYC).", "search for the lowest product with the learned potential PET-MAD and D3(BJ) (82 atoms): 177 s on 16 vCPUs (AMD EPYC).", "first guesses at the step's saddles with the learned potential PET-MAD and D3(BJ) (82 atoms): 243 s on 16 vCPUs (AMD EPYC).", "relaxations with a learned potential, and not DFT (82 atoms): 28 s on one shared H100.", "checks of the proposed structures with the learned potential PET-MAD and D3(BJ) (82 atoms): 16 s on 8 vCPUs (Intel Xeon).", "single points of a molecule or a capped cluster in HSE06-D3(BJ), ωB97M-V, r²SCAN+rVV10, in a triple-zeta basis, in PySCF, 4 runs (25 to 27 atoms): 291 to 372 s each on 16 vCPUs (AMD EPYC).", "single points of a molecule or a capped cluster in HSE06-D3(BJ), ωB97M-V, r²SCAN+rVV10, in a triple-zeta basis, in PySCF (2 atoms): 10 s on 8 vCPUs (AMD EPYC)."]}